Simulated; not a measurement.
{"material": "amorphous Sb₁₉As₁₂Te₃₈Se₃₁", "nominal_atomic_percent": {"As": 12.0, "Sb": 19.0, "Se": 31.0, "Te": 38.0}, "how_its_cells_were_made": "A learned potential (a NEP) cooled 6 melts of about 100 atoms (starting temperature 1200 K) at 0.7 K/ps, under 0.3 GPa, and another, PET-MAD, annealed them. VASP, in r²SCAN+rVV10 without spin, then relaxed each glass's atoms and volume at 0 K. The melts were cooled under a load, which was chosen to bring six trial glasses near their measured densities. So fast a quench leaves more disorder than a real glass has, and the composition may really crystallise or unmix.", "cell": "Number 3 of 6. One cell's values scatter about the glass's.", "atoms_in_the_cell": {"As": 12, "Sb": 18, "Se": 30, "Te": 37}, "structure": {"method": "A learned potential's quench, last relaxed in r²SCAN+rVV10 by our DFT code.", "cubic_cell_side_angstrom": 14.729, "positions_angstrom": {"As": [[1.65, 8.86, 6.75], [0.58, 4.14, 8.96], [10.07, 9.9, 2.7], [10.95, 14.7, 0.87], [5.07, 10.1, 12.0], [4.51, 14.68, 13.86], [14.15, 11.75, 12.03], [10.99, 5.51, 6.12], [5.11, 14.31, 8.05], [12.26, 12.59, 0.54], [0.51, 13.52, 3.1], [13.17, 5.41, 9.23]], "Sb": [[8.26, 9.11, 10.14], [0.23, 7.69, 0.56], [0.9, 4.5, 3.36], [2.68, 2.61, 11.23], [7.55, 13.54, 1.5], [11.65, 13.18, 5.76], [3.18, 4.55, 0.26], [8.49, 5.77, 2.57], [7.55, 2.06, 13.08], [14.11, 0.58, 8.76], [12.02, 9.66, 9.54], [5.21, 10.19, 8.2], [1.75, 9.67, 10.48], [2.56, 11.03, 0.84], [11.26, 4.62, 0.01], [8.34, 13.08, 6.6], [3.4, 7.75, 3.15], [9.2, 2.13, 6.51]], "Se": [[12.05, 12.66, 12.86], [3.15, 11.45, 12.27], [5.1, 3.13, 8.61], [10.44, 7.0, 0.47], [0.59, 4.54, 0.76], [13.14, 6.2, 6.94], [0.11, 10.33, 0.49], [13.45, 12.03, 9.8], [11.53, 3.17, 5.8], [11.09, 10.67, 7.09], [0.95, 7.08, 3.82], [9.98, 11.05, 10.33], [10.54, 3.37, 11.44], [7.45, 14.51, 8.61], [4.01, 8.23, 6.05], [10.17, 7.38, 9.53], [6.03, 1.41, 0.4], [1.68, 13.53, 1.05], [2.92, 5.21, 11.55], [14.72, 2.9, 10.94], [5.25, 12.97, 2.59], [1.19, 7.57, 8.69], [0.29, 2.49, 7.24], [2.82, 7.65, 0.42], [7.61, 9.18, 7.64], [10.7, 0.02, 7.65], [14.29, 1.02, 2.78], [4.05, 8.45, 10.5], [6.21, 11.5, 10.32], [12.26, 10.79, 3.4]], "Te": [[12.54, 9.3, 5.47], [11.43, 3.44, 8.99], [7.51, 3.09, 9.71], [5.32, 5.46, 12.56], [5.03, 1.71, 6.44], [6.75, 12.57, 13.71], [2.37, 1.86, 13.96], [4.47, 5.91, 7.23], [8.02, 11.41, 3.48], [12.5, 8.85, 12.58], [2.09, 11.15, 8.0], [7.26, 5.7, 10.57], [7.19, 5.96, 6.61], [0.71, 14.09, 12.27], [6.51, 6.36, 0.64], [10.2, 10.96, 0.33], [11.59, 1.09, 12.05], [5.35, 0.77, 11.56], [4.28, 0.62, 3.11], [6.93, 9.06, 1.53], [14.3, 13.48, 6.51], [3.76, 4.17, 3.0], [8.92, 14.24, 12.81], [12.45, 4.2, 2.58], [10.28, 7.18, 12.4], [11.74, 6.6, 3.77], [1.85, 14.21, 9.79], [5.45, 12.46, 6.21], [9.04, 3.08, 0.94], [8.53, 0.29, 4.46], [14.7, 7.15, 12.44], [7.42, 3.96, 4.69], [11.78, 0.56, 3.36], [12.91, 1.36, 14.55], [2.75, 10.48, 3.67], [2.31, 14.51, 4.82], [7.18, 7.88, 4.14]]}}, "density": {"method": "The volume that VASP's r²SCAN+rVV10 gave after the learned potential's quench.", "known_error": "It was about 4% under the measured density in 32 chalcogenide glasses and films.", "g_per_cm3": 5.29}, "thermal_conductivity": {"method": "Calculated by the harmonic theory of Allen and Feldman, in r²SCAN+rVV10 without spin, by our plane-wave PAW DFT code. That relaxed the cell's atoms again at its volume, to 0.003 eV/Å, and found its force constants by perturbation theory, at 300 eV and Γ. They were interpolated to 4×4×4 wavevectors, with the long-ranged forces of the Born charges. A mode's diffusivity sums its couplings to the others by the heat flux, and we gave that sum's delta function a Gaussian's standard deviation of 0.31 meV, which is four spacings of the lower half of the modes. The modes have Bose–Einstein statistics, and the structure is frozen at every temperature. Anharmonicity, the long free paths of sound waves, any electrons' heat and a film's interfaces are left out.", "known_error": "It usually reads low, and it failed its check on changes. For about 35 chalcogenide glasses and films at room temperature, it gave a median of about 0.75 of the measured value, and 0.6 to 1.15 for eight in ten. Most bulk selenides read about 0.7, as did Ge₂Sb₂Te₅, the best-measured film, while one laboratory's films and two Te-rich glasses mostly read high. It followed the changes among bulk Ge–Ga–Se glasses, but among like tellurides it did worse than assuming none. Other temperatures are unchecked, and many such glasses soften or crystallise below 600 K.", "at_300_k_w_per_m_k": 0.146, "along_x_y_and_z_at_300_k_w_per_m_k": [0.133, 0.15, 0.154], "by_temperature_w_per_m_k": {"100 K": 0.136, "150 K": 0.142, "200 K": 0.144, "250 K": 0.145, "300 K": 0.146, "400 K": 0.146, "500 K": 0.147, "600 K": 0.147}}, "dielectric_response": {"method": "Perturbation theory in r²SCAN+rVV10 by our DFT code, on one shifted k-point, with the ions' part from the harmonic modes at Γ. One soft mode can dominate that part in a cell.", "known_error": "These weren't checked against measurements, and defect levels in a quenched cell's gap can inflate them. In 99 chalcogenide cells the electronic constant was a median 6% above that of a method in VASP, and the static one 9%. In this cell, the program warned that the k-points may be too few for this response.", "electronic_dielectric_constant": 13.4, "static_dielectric_constant": 40.9, "mean_born_charges_e": {"As": 1.34, "Sb": 3.51, "Se": -1.96, "Te": -0.55}}, "run_times": ["r²SCAN+rVV10 relaxation, perturbation theory with a field and Allen–Feldman sums in our DFT code (97 atoms): 1,358 s on 16 vCPUs (AMD EPYC)."]}